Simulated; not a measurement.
{"step": "SiHCl3* → SiCl3* + H*", "covered_by": "Cl*, 12 in the cell, or 8.9 a nm²", "face": "Mo₃Si(110)", "about": "Part of a network of reactions for the thermal atomic layer deposition of Mo3Si on itself. The slab was cut from the crystal at rev-vdW-DF2's lattice (a = 4.891 Å), and is 6.7 Å thick, with its lowest 44% of atoms held and Si outermost. In rev-vdW-DF2 it had the lowest surface energy of 15 endings of 5 low-index faces that aren't polar, each in its smallest cell, at chemical potentials midway between those of the film's equilibria with its two neighbouring solids. In rev-vdW-DF2's tests of this slab with Cl, CO and an adatom, a finer k-mesh than the energies' moved an energy of adsorption by up to 0.008 eV (0.5%), a wider cell (where the site was the same) by 0.005 eV (0.3%), and more held layers by 0.05 eV (3.1%), where the percentages are of those energies' mean size.", "method": "Plane-wave PAW DFT in our DFT code. rev-vdW-DF2 made the structures and vibrations, from starts that learned potentials proposed, and r²SCAN+rVV10, optB88-vdW and RPBE are single points on those structures. optB88-vdW is close kin to rev-vdW-DF2, so their agreement shows little. RPBE has no dispersion, so it binds large fragments too weakly, to the slab and to each other. A star marks what is adsorbed. Energies are electronic, with no zero-point energy unless they say so. PET-MAD ran with D3 dispersion. The slab is Mo48Si24, with its lowest 32 atoms held, in a cell of 1.35 nm² by 25 Å, with a dipole correction. Its k-mesh is 2×2 shifted for structures and 3×3 shifted for energies, which are extrapolated from a Gaussian smearing of 0.2 eV. Each energy had a search for lower electronic states. rev-vdW-DF2's also tested for a magnet, and the other methods have spin only where it found one. In a bond or a structure the slab's atoms are marked (s) and the layer's (l), and z is from the slab's highest atom under the layer alone. Atoms count as bonded within 1.22 times the sum of their covalent radii plus 0.1 Å, and hollows of different stacking aren't told apart. Wavenumbers are with the slab held still, so by the reduced mass the stretch of a bond to one of its atoms is too low, by up to about half where that atom is much the lighter. The layer is held still too, so the stretch of a heavy atom's bond to one of its light atoms can be several times too low. The layer's copies are spectators, and whatever the equation names is added to them. Every structure has that same count, which stay whole on the slab but are arranged anew, and its energy is taken against the layer alone, as its own search arranged it, which needn't be the lowest way. What is added can squeeze the spectators into the rest of a small cell, which can cost more than on a wide face at this coverage. Only a metal atom that is added, bare or in a complex, may bond to spectators, and not if one of its ligands is their like. Any other bond to one counts as another species, and so as another step. Whether such a layer would form, or last at a process's temperature, isn't tested here. Each reactant and product is at its lowest found, in a cell of its own with the whole layer. But SiHCl3* was sought by landing the free molecule, so a lower form may lie behind a barrier. A path may pass through such a form, and the values still count from the given one.", "the_layer_alone_in_rev-vdW-DF2": {"copies_by_their_bonds": {"Cl to 1 Mo": 4, "Cl to 1 Si": 4, "Cl to 1 Mo and 1 Si": 4}}, "search": "The learned potential PET-MAD began 18 scans and 40 guesses with the bonds half made, tried tops in 208 further arrangements of the spectators, and refined the lowest. DFT tried 2 of its lowest paths, and a lower one may exist. Moves between sites, of the spectators too, are taken to be faster than the step.", "known_errors": ["Against 15 barriers of small molecules on Ru, Rh, Ir and NiAl, derived from measurements (three are those of functionals that match molecular beams, one of them RPBE), the mean absolute error was 0.41 eV (46% of the mean size) in rev-vdW-DF2, 0.50 (55%) in r²SCAN+rVV10, 0.35 (39%) in optB88-vdW and 0.16 (18%) in RPBE. On average rev-vdW-DF2 put the 7 from the gas 0.56 eV (77%) too low, the 5 splittings on the surface 0.29 eV (31%) too low and the 3 recombinations 0.28 eV (22%) too high. In rev-vdW-DF2, 29 differences between them of over 0.2 eV (0.87 on average) were 58% off, and 86% had the right sign. So rev-vdW-DF2 missed our pass mark (0.2 eV and 25%, with differences under 50% off and 85% right in sign). RPBE met it. Trends between faces are barely tested. No measured case had a halogen, a precursor or a large ligand, or was on Mo or a silicide.", "That check is of clean faces. Among spectators only two values were checked, water's binding among O on Ru and CO's barrier to burning among O on Rh (with 0.44 of a layer, against the measured 0.5), and the mean absolute error was 0.18 eV (20% of the mean size) in rev-vdW-DF2, 0.33 (37%) in r²SCAN+rVV10, 0.18 (21%) in optB88-vdW and 0.27 (30%) in RPBE. These are too few for a pass.", "A lower arrangement may exist. A fragment that is no step's reactant has seldom had such a start.", "Of 161 random states and tops on covered faces, a search twice as long from another seed found one lower by over 0.1 eV for 29 (18%), by 1.12 eV at most, and only a higher one for 25. It found one for 1 of the 2 that had none.", "In 14 random cases with no spin in the narrower cells, VASP's r²SCAN+rVV10 gave the saddles' heights over their two ends within 0.008 eV of this program's on average (1.0% of their mean size), and 0.04 eV at worst."], "outcome": "The top is a saddle that was converged on DFT's forces, with a negative curvature along its mode. DFT relaxations from its two sides gave the structures before and after it. Those could stop at 0.05 eV/Å, so either may be a shelf and no true minimum. It's the highest point of a path of several stages, not all of which DFT followed. The reactants are still whole on both sides of this saddle, so it only changes how they're bound. ", "top_above_the_reactants_eV": {"covered": {"rev-vdW-DF2": 2.58, "r²SCAN+rVV10": 2.8, "optB88-vdW": 2.83, "RPBE": 4.32, "range": "1.74 eV, 56% of their mean size (0.25 eV without RPBE)"}, "clean": {"rev-vdW-DF2": -0.01, "r²SCAN+rVV10": -0.01, "optB88-vdW": 0.02, "RPBE": 0.09}}, "top_above_the_free_molecule_eV": {"covered": {"rev-vdW-DF2": 2.28, "r²SCAN+rVV10": 2.4, "optB88-vdW": 2.44, "RPBE": 4.43, "range": "2.15 eV, 74% of their mean size (0.16 eV without RPBE)", "signs": "agree"}, "clean": {"rev-vdW-DF2": -0.49, "r²SCAN+rVV10": -0.53, "optB88-vdW": -0.54, "RPBE": 0.29}}, "rise_of_the_top_from_the_clean_face_eV": {"rev-vdW-DF2": 2.77, "r²SCAN+rVV10": 2.92, "optB88-vdW": 2.98, "RPBE": 4.14, "range": "1.37 eV, 43% of their mean size (0.21 eV without RPBE)", "signs": "agree"}, "rates": {"about": "By transition-state theory, at kT/h over the highest in free energy of the top and the two sides, with no tunnelling, diffusion or count of equivalent paths. Where two fragments meet, a constant is per site, and is to be multiplied by both coverages. The adsorbate's atoms vibrate harmonically on a rigid slab, with imaginary modes and those under 50 cm⁻¹ raised to that, which understates the entropy of what is loosely bound. They leave out the layer's own vibrations and the entropy of its arrangements. The products apart have no energy here, so no rise to them is counted.", "°C": [200, 300, 400], "forward": {"rev-vdW-DF2_zero_point_change_to_the_top_eV": -0.05, "rev-vdW-DF2_prefactor_over_the_top_at_300_°C_per_s": "2.1e+11", "log10_rate_constant_per_s": {"rev-vdW-DF2": [-15.6, -10.9, -7.6], "r²SCAN+rVV10": [-18.0, -12.9, -9.3], "optB88-vdW": [-18.3, -13.1, -9.5], "RPBE": [-34.2, -26.2, -20.6], "range": [18.6, 15.3, 13.0], "range_without_RPBE": [2.7, 2.2, 1.9]}}, "from_the_gas": {"about": "Of an ideal gas that is trapped at every collision, and then either leaves or takes this step, on 15 sites a nm². It assumes a free way to where the path begins, which may be a ready hole in the layer, so the real chance may be orders of magnitude lower.", "collisions_per_site_and_s_at_10_Pa": [6900.0, 6300.0, 5800.0], "log10_chance_per_collision_if_the_way_in_is_free": {"rev-vdW-DF2": [-29.0, -24.6, -21.5], "r²SCAN+rVV10": [-30.2, -25.7, -22.4], "optB88-vdW": [-30.7, -26.1, -22.8], "RPBE": [-51.9, -43.6, -37.6], "range": [22.9, 19.0, 16.1], "range_without_RPBE": [1.7, 1.5, 1.3]}}}, "in_rev-vdW-DF2": {"apart": {"SiHCl3*": "it lies clear of the slab", "H*": "H to 2 Mo"}, "along_the_path": {"before": {"eV_against_the_top_on_the_structures_mesh": -0.39, "parting_Si2–H3_Å": 1.5, "bonded": "no bond to the slab"}, "top": {"eV_against_the_top_on_the_structures_mesh": 0.0, "parting_Si2–H3_Å": 1.66, "bonded": "Si to 1 Mo; H to 1 Mo"}, "after": {"eV_against_the_top_on_the_structures_mesh": -0.1, "parting_Si2–H3_Å": 1.97, "bonded": "Cl to 1 Si; Si to 1 Mo; H to 1 Mo and 1 Si"}}, "at_the_top": {"bonds_to_the_slab_Å": {"Si2–Mo(s)": [2.89], "H3–Mo(s)": [1.82]}, "own_bonds_Å": {"Cl1–Si2": 2.1, "Si2–H3": 1.66, "Si2–Cl4": 2.05, "Si2–Cl5": 2.04}, "bader_charge_e": -0.14, "bader_charges_e": {"Cl1": -0.69, "Si2": 2.48, "H3": -0.52, "Cl4": -0.7, "Cl5": -0.71}, "work_function_eV": {"the_layer_alone": 5.84, "with_it": 5.5}, "wavenumbers_cm-1": "90i 43 69 89 102 113 171 199 216 369 402 511 556 1036 1575", "to_the_nearest_spectators_Å": ["Cl5–Cl(l) 3.13", "Cl4–Cl(l) 3.20", "Cl1–Cl(l) 3.24"], "structure_Å": "Cl1 0.00 0.00 2.61; Si2 1.33 -1.60 2.33; H3 1.05 -2.75 1.17; Cl4 0.85 -2.79 3.93; Cl5 3.20 -0.93 2.81; Mo(s) 1.37 -2.12 -0.51; Cl(l) 5.98 0.04 1.75; Cl(l) -0.69 -4.77 1.94; Cl(l) -0.67 3.11 1.99"}}, "notes": ["SiHCl3* is bound differently on the clean face (H to 1 Mo), so the two faces' values are of unlike states.", "On the clean face, the saddle's mode hardly changes the reacting Si–H distance, so it's mainly another motion, such as a turn, a slide or an approach to the slab.", "The two faces' tops are bound in unlike ways, so their difference includes a change of path.", "In RPBE the reactant lies above the free molecule at this structure, so barriers and rates from that state mean little there."], "run_times": ["a search for a fragment's layers with the learned potential PET-MAD (92 atoms): 3,029 s on 16 vCPUs (AMD EPYC).", "anneals by molecular dynamics, and relaxations with a learned potential, and not DFT (84 atoms): 100 s on one shared H100.", "relaxations with a learned potential, and not DFT (84 atoms): 2 s on one shared H100.", "rev-vdW-DF2 relaxation of a slab in our DFT code, 5 runs (84 atoms): 75 to 142 s each on 16 vCPUs (AMD EPYC).", "rev-vdW-DF2 single point on a slab in our DFT code, with a search for lower electronic states, 4 runs (84 to 89 atoms): 36 to 687 s each on 16 vCPUs (AMD EPYC, Intel Xeon).", "a search for a fragment's poses with the learned potential PET-MAD (77 atoms): 608 s on 16 vCPUs (AMD EPYC).", "a search for a step's saddles with the learned potential PET-MAD, 2 runs (77 to 89 atoms): 892 to 2,593 s each on 16 vCPUs (AMD EPYC).", "a search for a fragment's poses among spectators with the learned potential PET-MAD (89 atoms): 426 s on 16 vCPUs (AMD EPYC).", "rev-vdW-DF2 search for a saddle and its ends in our DFT code, with the learned potential PET-MAD choosing the steps (89 atoms): 1,822 s on 16 vCPUs (Intel Xeon).", "r²SCAN+rVV10 single point on a slab in our DFT code, with a search for lower electronic states, 2 runs (84 to 89 atoms): 141 to 167 s each on 16 vCPUs (AMD EPYC).", "optB88-vdW single point on a slab in our DFT code, with a search for lower electronic states, 2 runs (84 to 89 atoms): 79 to 96 s each on 16 vCPUs (Intel Xeon).", "RPBE single point on a slab in our DFT code, with a search for lower electronic states, 2 runs (84 to 89 atoms): 47 to 69 s each on 16 vCPUs (AMD EPYC, Intel Xeon).", "rev-vdW-DF2 force constants of an adsorbate by finite differences in our DFT code (89 atoms): 938 s on 16 vCPUs (Intel Xeon)."]}